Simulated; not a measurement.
{"film": "amorphous In–Ga–Zn oxide (In:Ga:Zn = 4:2:3)", "defect": "one added H", "method": "Plane-wave PAW DFT in VASP 6.6.1, with the potentials In_d, Ga_d_GW, Zn, O and H, at 450 eV, in a periodic amorphous cell of about 72 metal atoms, made self-consistent at the one k-point (¼, ¼, ¼). Each run begins with a rough one in PBEsol, which in a charged cell gives a BRMIX warning, as it starts from neutral atoms. Every run is a single point at a structure that r²SCAN relaxed in our DFT code, in a cell that a learned potential had quenched. A defect's structure is a minimum from a search about one site. It needn't be the lowest there, nor its charge the stable one. The cell has one defect for about 100 O, and a uniform background cancels any charge. Its O are matched to the perfect film's by the least movement, which also names any vacant site, and a distance from the defect is from the nearest of that site and its H. r²SCAN and LAK are meta-GGAs, and HSE06 is a screened hybrid. A quadrupole coupling, as NMR sees it, is C_Q = eQV_zz/h, where V_zz is the largest principal value in size of the electric field gradient at the nucleus, with the atoms at rest and no spin. η is that tensor's asymmetry, from 0 to 1, and near 1 the sign of C_Q means little. Q is 2.85783 for ²H, −25.58 for ¹⁷O, 772 for ¹¹⁵In, 107 for ⁷¹Ga and 122 for ⁶⁷Zn, in mb (Pyykkö, Mol. Phys. 116, 1328, 2018), the last good to 8%. The cores are frozen, so their polarisation is left out. The atoms described are any H, any hydroxyl's O, the nearest metal to any H on metal and, where electrons are trapped, the nearby metal or pair of metals whose spheres gain most s electrons in r²SCAN. Beside an H, those must also match the metals that hold the electrons in our DFT code. If that leaves no O or no metal, the most changed one is added, which is that within 4 Å whose 1s level the defect moves most, up or down. In, Ga and Zn count as bonded to O within 2.65, 2.35 and 2.5 Å, and to H within 2.45, 2.2 and 2.25, and H to O within 1.3.", "film's_making": "The film is modelled by 6 cubic, periodic and stoichiometric cells of 168 atoms, with no surface and no hydrogen of their own. A learned potential cooled each from a melt, at 10 K/ps from 1,900 to 700 K, at no pressure. 2 more of this film's cells were dropped for beginning to crystallise. r²SCAN relaxed the cells to zero pressure, though a cube keeps a shear stress of about 1 GPa, and aged them: it put a vacancy (neutral, and +2) or a proton at each O, or a hydride beside each metal atom, relaxed, undid that and relaxed again, and kept any form that was over 0.04 eV lower with no O–O or metal–metal bond. A wider search can still find lower ones. A sputtered or ALD film isn't made so, and its structure may differ.", "known_errors": "Against PySCF's r²SCAN with all electrons in 11 small molecules, the gradients at In, Ga and Zn were on average 10 to 12% too small with the usual potentials, and 2 to 4% with semicore ones, which free the next s and p shells. With either they were about 4% too small at O, and 3% too large at H. In four cells of amorphous InGaZnO₄, semicore potentials raised In's by 10%, Ga's by 9% and Zn's by 4%. No value here is corrected for that. In five defects' cells with the usual potentials, a cutoff of 600 eV or four k-points moved an element's in r²SCAN by under 1% on average. No larger cell was tried, and no second code has repeated a film.", "lab_check": "Against seven measured couplings of Zn, Ga and O in crystalline oxides and hydroxides, r²SCAN's median miss was 20%, which misses our bar of 15%, LAK's 20% and HSE06's 18%. r²SCAN's were 20 to 26% too small at three Ga, 43% at the one Zn, and up to 17% too large at three O. With semicore potentials, which we tried afterwards, its median miss was 18%. We found none at In or H, or in a film.", "series": "Quadrupole couplings: added H atoms in amorphous In–Ga–Zn oxide (In:Ga:Zn = 4:2:3)", "cell": {"name": "cell 6, site 86", "atoms_with_no_defect": "In32 Ga16 Zn24 O96", "side_Å": 13.03, "film's_density_g/cm³": 6.04}, "charge": "−1", "hydrogen_is": "a hydroxyl", "atoms_within_4_Å_of_the_defect_or_described_below,_by_their_numbers_in_this_cell,_xyz_in_Å": "H 168: 0.00 0.00 0.00; O 145: -0.34 -0.54 -0.74; O 121: 1.48 0.38 1.10; Zn 64: 1.83 1.92 0.02; Ga 36: 1.91 -1.52 1.05; Zn 49: -0.64 -2.57 -0.22; O 148: 0.32 -2.38 1.46; In 5: 0.16 0.08 -2.81; O 83: 1.69 1.38 -1.85; In 24: -2.66 -0.78 -1.22; O 86: -1.62 1.77 1.86; Ga 47: -2.77 0.45 1.24; O 160: -1.17 2.92 -1.18; O 100: 2.82 -1.78 -0.49; Ga 37: 1.62 0.74 2.91; Zn 57: 3.01 -0.15 -1.64; O 137: -1.38 -1.36 -2.93; O 127: -2.60 -1.10 2.32; O 110: -2.54 -2.66 -0.27; O 73: 2.01 -1.12 -2.98; In 18: -0.82 -1.81 3.27; O 147: 0.14 0.06 3.84; Zn 53: -2.17 3.16 0.55; O 143: 0.27 -3.63 -1.58; O 151: 2.59 -1.29 2.76", "about_this_form": ["Its H is bonded as at charge +1, and metals nearby trap the two further electrons. Except in Ga-rich films with no In, such forms nearly always lie over their site's form at +1 in HSE06, even with the Fermi level at the conduction edge.", "The film doesn't go back once this defect is undone, so its changes include a lasting rearrangement."], "nuclei": [{"nucleus": "²H of atom 168", "is": "a hydroxyl's H", "neighbours_(and_how_many_O_each_metal_has)": "nearest O at 0.975 and 1.88 Å; its O has Zn at 2.12 Å (4 O), In at 2.22 Å (6 O), In at 2.38 Å (4 O)", "C_Q_MHz": {"r²SCAN": 0.261, "LAK": 0.261, "HSE06": 0.263}, "η": {"r²SCAN": 0.04, "LAK": 0.04, "HSE06": 0.04}}, {"nucleus": "¹⁷O of atom 145", "is": "a hydroxyl's O", "neighbours_(and_how_many_O_each_metal_has)": "Zn at 2.12 Å (4 O), In at 2.22 Å (6 O), In at 2.38 Å (4 O); H at 0.975 Å", "from_the_defect_Å": 0.98, "in_the_perfect_film": "Ga at 1.83 Å (4 O), Zn at 1.98 Å (4 O), In at 2.11 Å (5 O)", "moved_from_there_Å": 2.79, "in_the_perfect_film_in_r²SCAN": {"C_Q_MHz": 4.55, "η": 0.93}, "C_Q_MHz": {"r²SCAN": -5.48, "LAK": -5.74, "HSE06": -5.57}, "η": {"r²SCAN": 0.59, "LAK": 0.55, "HSE06": 0.62}}, {"nucleus": "¹¹⁵In of atom 24", "is": "a metal with a share of the trapped electrons", "neighbours": "O at 2.11, 2.18, 2.21 and 2.38 Å; nearest metal Ga at 2.76 Å", "from_the_defect_Å": 3.03, "in_the_perfect_film": "O at 2.05, 2.09, 2.11, 2.13 and 2.25 Å; nearest metal Zn at 3.14 Å", "moved_from_there_Å": 0.85, "s_electrons_gained_in_r²SCAN": 0.1, "in_the_perfect_film_in_r²SCAN": {"C_Q_MHz": 139, "η": 0.4}, "C_Q_MHz": {"r²SCAN": 206, "LAK": -219, "HSE06": -222}, "η": {"r²SCAN": 0.97, "LAK": 0.94, "HSE06": 0.98}}, {"nucleus": "⁷¹Ga of atom 47", "is": "a metal with a share of the trapped electrons", "neighbours": "O at 1.86, 1.90 and 1.94 Å; nearest metal In at 2.76 Å", "from_the_defect_Å": 3.07, "in_the_perfect_film": "O at 1.83, 1.83, 1.87 and 1.92 Å; nearest metal Zn at 2.92 Å", "moved_from_there_Å": 0.16, "s_electrons_gained_in_r²SCAN": 0.09, "in_the_perfect_film_in_r²SCAN": {"C_Q_MHz": 20.2, "η": 0.6}, "C_Q_MHz": {"r²SCAN": 16.8, "LAK": 17.8, "HSE06": 17.7}, "η": {"r²SCAN": 0.65, "LAK": 0.7, "HSE06": 0.66}}], "other_atoms_within_4_Å": {"columns": "the atom (and its neighbours), its distance from the defect in Å, C_Q in MHz in the perfect film in r²SCAN, the same here in r²SCAN, LAK and HSE06, and η here in r²SCAN", "rows": ["O 121 (Ga2Zn) 1.88 4.81 4.32 3.99 4.50 0.25", "Zn 64 (4 O) 2.65 19.6 20.5 21.0 21.1 0.33", "Ga 36 (4 O) 2.66 18.1 22.9 23.2 23.7 0.90", "Zn 49 (4 O) 2.66 30.4 25.6 26.2 26.0 0.34", "O 148 (In2GaZn) 2.81 3.18 2.49 2.36 2.57 0.86", "In 5 (6 O, was 5 O) 2.81 198 134 -133 -142 1.00", "O 83 (InZn3) 2.87 2.53 2.25 2.08 2.37 0.68", "O 86 (InGaZn) 3.03 5.49 5.27 4.89 5.49 0.75", "O 160 (InGaZn) 3.36 4.42 4.22 3.94 4.42 0.59", "O 100 (InGaZn) 3.37 5.26 5.34 5.03 5.50 0.56", "Ga 37 (5 O) 3.41 16.9 19.8 20.0 20.5 0.45", "Zn 57 (4 O) 3.43 -13.9 16.3 16.7 16.6 0.73", "O 137 (In3) 3.51 5.12 5.60 5.26 5.84 0.53", "O 127 (In2GaZn) 3.65 -2.00 -1.48 -1.41 -1.50 0.63", "O 110 (In2Zn) 3.69 5.51 4.64 4.38 4.79 0.53", "O 73 (In3Zn) 3.77 2.16 2.13 2.01 2.27 0.42", "In 18 (6 O) 3.83 110 96 95 103 0.46", "O 147 (In2Ga) 3.84 3.40 3.53 3.22 3.77 0.52", "Zn 53 (4 O, was 5 O) 3.87 -16.7 15.8 16.1 16.1 0.56", "O 143 (In2GaZn) 3.97 1.63 1.30 1.25 1.37 0.91", "O 151 (Ga3Zn) 4.00 2.73 2.43 2.34 2.48 0.72"]}, "run_times": ["r²SCAN ground state, with core levels and field gradients, in VASP, 2 runs (168 to 169 atoms): 496 to 968 s each on 16 vCPUs (AMD EPYC).", "LAK ground state, with core levels and field gradients, in VASP (169 atoms): 1,119 s on 16 vCPUs (AMD EPYC).", "HSE06 ground state, with core levels and field gradients, in VASP (169 atoms): 3,760 s on 16 vCPUs (AMD EPYC)."]}